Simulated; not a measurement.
{"formula": "CsCmPo2", "space_group": "R-3m", "property": "magnetic ground state among collinear orders", "method": {"name": "r²SCAN+rVV10", "program": "dft", "known_error": "On compounds of Ce, Yb and the actinides in our tests, it told rightly whether a magnet has a net moment or is an antiferromagnet in 29 of 41, and gave moments to 30 of 43 that have no magnetic order."}, "notes": ["The moments are spins alone, and a site's is that within a sphere whose radius is about 0.4 of its atom's shortest bond.", "The values with spin–orbit coupling rest on a further run, with no atom moved and the spins started along c. All the others leave it out.", "Nearly all the compounds of Cm and Po from which the hull is built are copies of like elements' compounds, so a missing competing phase is likelier than usual.", "The ground state's two gaps alone don't show whether spin–orbit coupling has inverted the bands.", "Without spin–orbit coupling, the gap in r²SCAN+rVV10 of a compound of Pb, Bi or Po can be far wider than the real one, as it is in PbTe and Bi₂Te₃.", "With spin–orbit coupling a gap in r²SCAN+rVV10 is usually too narrow, unless the bands are inverted, so it needn't be nearer the real one than the gap without.", "The nearest spins form triangles, whose three spins can't all be opposed. So a non-collinear order, which this search leaves out, may be lower."], "caution": "Some of these results are doubtful; see the notes after them.", "structure": {"cell": {"a": 4.678, "c": 27.12}, "sites": [["Cs", "3a", 0, 0, 0], ["Cm", "3b", 0, 0, 0.5], ["Po", "6c", 0, 0, 0.2323]], "relaxed_in": "r²SCAN+rVV10", "starting_structure": "a guess, made by putting other elements into another crystal's structure, with its cell estimated from like compounds, by learned potentials and a fit to DFT's volumes"}, "values": {"magnetic_order": "antiferromagnetic", "kind_of_order_is_decided_in_this_method": true, "net_moment_μB_per_formula_unit": 0.0, "site_moments_μB": {"Cm": [6.89, -6.89]}, "with_spin_orbit": {"sizes_of_spin_moments_μB": {"Cm": 6.73}}, "without_it_on_the_same_k_points": {"sizes_of_spin_moments_μB": {"Cm": 6.89}}, "list_of_orders": [{"order": "the ground state's order (spins opposed in 2/3 of the Cm–Cm pairs at 4.68 Å and 1/3 at 9.43 Å)", "energy_meV_per_magnetic_atom": -3.5}, {"order": "spins opposed in 2/3 of the Cm–Cm pairs at 4.68 Å and 2/3 at 9.43 Å", "energy_meV_per_magnetic_atom": -3.4}, {"order": "spins opposed in none of the Cm–Cm pairs at 4.68 Å and all at 9.43 Å", "energy_meV_per_magnetic_atom": -0.4}, {"order": "parallel spins", "energy_meV_per_magnetic_atom": 0}]}, "ground_state": {"method": "r²SCAN+rVV10", "program": "dft", "energy_above_hull_meV_per_atom": 0}, "notes_on_the_results": {"notes": ["By their coarse meshes of k-points, the list's energies can be several meV off.", "Spins are opposed in 2/3 of the Cm–Cm pairs at 4.68 Å. The spins form alternating (101) layers, 4.0 Å apart.", "This is the lowest state found from four collinear starts. The list's distances and energies, per Cm, are from rougher runs with fewer k-points, on the structure relaxed from parallel spins. With the two compared states relaxed and with the full k-points, this state lies 3.3 meV per Cm below parallel spins."]}}